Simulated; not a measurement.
{"series": "Core levels after adsorption of water and the alcohols, ROH, on bare MgO(100)", "what_changes": "the group R", "about": "These values are gathered from the members' own records, and the series may have further members that aren't given here. A pair of members is compared in the methods that have both. The methods disagree on it if two put it in opposite orders, each by more than any stated margin, and it's otherwise too close to tell if one is within that margin. Signs are counted likewise. A percentage is null where the mean size is within the margin. Agreement between methods doesn't show that they're right.", "quantities": [{"quantity": "O 1s binding energy from the clean face's vacuum level, in eV", "methods_and_checks": ["Plane-wave PAW DFT in VASP 6.6.1, as the difference of total energies with and without a core hole, corrected on a surface for the hole's periodic images. Each functional takes the same structure, which r²SCAN+rVV10 in our DFT code relaxed, mostly from a learned potential's proposal. Each element's binding energies are tied to one measured line, so the functionals' agreement on their size shows little, and it's their changes between members that test them. The runs have a frozen core, and on our test molecules r²SCAN's 2p shifts of Al, Si, P and S were on average 6 to 7% larger than all-electron PySCF's, by up to 0.6 eV, and some metals' were off by as large a share or more. A small shift whose initial- and final-state parts nearly cancel can be off by a larger one. A member with unlike atoms of an element gives the sort that its note names. Unless the quantity names an element, that atom can be of another element from one member to the next, as the one that binds comes first. Outside metals each face has its own zero, its vacuum level, so a change of binding energy between faces includes that of their potentials, and spectra wouldn't show it as it stands. Members can differ in their site and coverage, and their own records have the known errors."], "members": [{"member": "H2O", "note": "1s of O in H2O, bonded to 2 H, and to Mg of the surface", "r²SCAN": 537.91, "HSE06": 537.89, "PBEsol": 537.83}, {"member": "MeOH", "note": "1s of O in MeOH, bonded to H and C, and to Mg of the surface", "r²SCAN": 537.47, "HSE06": 537.44, "PBEsol": 537.5}, {"member": "EtOH", "note": "1s of O in EtOH, bonded to H and C, and to Mg of the surface", "r²SCAN": 537.32, "HSE06": 537.3, "PBEsol": 537.35}, {"member": "iPrOH", "note": "1s of O in iPrOH, bonded to H and C, and to Mg of the surface", "r²SCAN": 537.13, "HSE06": 537.1, "PBEsol": 537.15}], "agreement": {"margin": 0.1, "all methods": {"on_each_member's_sign": {"agree": 4, "disagree": 0}, "on_each_pair's_order": {"agree": 6, "disagree": 0}}, "HSE06 against r²SCAN": {"on_each_member's_sign": {"agree": 4, "disagree": 0}, "on_each_pair's_order": {"agree": 6, "disagree": 0}, "mean_difference": -0.025, "mean_absolute_difference_as_percent_of_the_mean_size": 0.0, "mean_absolute_difference_in_changes_between_members_as_percent_of_their_mean_size": 1.6}, "PBEsol against r²SCAN": {"on_each_member's_sign": {"agree": 4, "disagree": 0}, "on_each_pair's_order": {"agree": 6, "disagree": 0}, "mean_difference": 0.0, "mean_absolute_difference_as_percent_of_the_mean_size": 0.0, "mean_absolute_difference_in_changes_between_members_as_percent_of_their_mean_size": 13.7}}}, {"quantity": "shift of the named atom's line from the free molecule's, in eV", "methods_and_checks": ["Plane-wave PAW DFT in VASP 6.6.1, as the difference of total energies with and without a core hole, corrected on a surface for the hole's periodic images. Each functional takes the same structure, which r²SCAN+rVV10 in our DFT code relaxed, mostly from a learned potential's proposal. Each element's binding energies are tied to one measured line, so the functionals' agreement on their size shows little, and it's their changes between members that test them. The runs have a frozen core, and on our test molecules r²SCAN's 2p shifts of Al, Si, P and S were on average 6 to 7% larger than all-electron PySCF's, by up to 0.6 eV, and some metals' were off by as large a share or more. A small shift whose initial- and final-state parts nearly cancel can be off by a larger one. A member with unlike atoms of an element gives the sort that its note names. Unless the quantity names an element, that atom can be of another element from one member to the next, as the one that binds comes first. Outside metals each face has its own zero, its vacuum level, so a change of binding energy between faces includes that of their potentials, and spectra wouldn't show it as it stands. Members can differ in their site and coverage, and their own records have the known errors."], "members": [{"member": "H2O", "note": "1s of O in H2O, bonded to 2 H, and to Mg of the surface; counted from free H2O's O bonded to 2 H", "r²SCAN": -1.99, "HSE06": -2.01, "PBEsol": -2.07}, {"member": "MeOH", "note": "1s of O in MeOH, bonded to H and C, and to Mg of the surface; counted from free MeOH's O bonded to H and C", "r²SCAN": -1.63, "HSE06": -1.66, "PBEsol": -1.68}, {"member": "EtOH", "note": "1s of O in EtOH, bonded to H and C, and to Mg of the surface; counted from free EtOH's O bonded to H and C", "r²SCAN": -1.44, "HSE06": -1.47, "PBEsol": -1.48}, {"member": "iPrOH", "note": "1s of O in iPrOH, bonded to H and C, and to Mg of the surface; counted from free iPrOH's O bonded to H and C", "r²SCAN": -1.37, "HSE06": -1.39, "PBEsol": -1.41}], "agreement": {"margin": 0.1, "all methods": {"on_each_member's_sign": {"agree": 4, "disagree": 0}, "on_each_pair's_order": {"agree": 5, "disagree": 0, "too_close_to_tell": 1}}, "HSE06 against r²SCAN": {"on_each_member's_sign": {"agree": 4, "disagree": 0}, "on_each_pair's_order": {"agree": 5, "disagree": 0, "too_close_to_tell": 1}, "mean_difference": -0.025, "mean_absolute_difference_as_percent_of_the_mean_size": 1.6, "mean_absolute_difference_in_changes_between_members_as_percent_of_their_mean_size": 2.0}, "PBEsol against r²SCAN": {"on_each_member's_sign": {"agree": 4, "disagree": 0}, "on_each_pair's_order": {"agree": 5, "disagree": 0, "too_close_to_tell": 1}, "mean_difference": -0.0525, "mean_absolute_difference_as_percent_of_the_mean_size": 3.3, "mean_absolute_difference_in_changes_between_members_as_percent_of_their_mean_size": 6.3}}}, {"quantity": "shift from the substrate's own line, of a surface atom that the species has changed, in eV", "methods_and_checks": ["Plane-wave PAW DFT in VASP 6.6.1, as the difference of total energies with and without a core hole, corrected on a surface for the hole's periodic images. Each functional takes the same structure, which r²SCAN+rVV10 in our DFT code relaxed, mostly from a learned potential's proposal. Each element's binding energies are tied to one measured line, so the functionals' agreement on their size shows little, and it's their changes between members that test them. The runs have a frozen core, and on our test molecules r²SCAN's 2p shifts of Al, Si, P and S were on average 6 to 7% larger than all-electron PySCF's, by up to 0.6 eV, and some metals' were off by as large a share or more. A small shift whose initial- and final-state parts nearly cancel can be off by a larger one. A member with unlike atoms of an element gives the sort that its note names. Unless the quantity names an element, that atom can be of another element from one member to the next, as the one that binds comes first. Outside metals each face has its own zero, its vacuum level, so a change of binding energy between faces includes that of their potentials, and spectra wouldn't show it as it stands. Members can differ in their site and coverage, and their own records have the known errors."], "members": [{"member": "H2O", "note": "2p3/2 of surface Mg bonded to 5 O, and to O of the species", "r²SCAN": 0.6, "HSE06": 0.65, "PBEsol": 0.59}, {"member": "MeOH", "note": "2p3/2 of surface Mg bonded to 5 O, and to O of the species", "r²SCAN": 0.58, "HSE06": 0.64, "PBEsol": 0.58}, {"member": "EtOH", "note": "2p3/2 of surface Mg bonded to 5 O, and to O of the species", "r²SCAN": 0.55, "HSE06": 0.6, "PBEsol": 0.55}, {"member": "iPrOH", "note": "2p3/2 of surface Mg bonded to 5 O, and to O of the species", "r²SCAN": 0.54, "HSE06": 0.59, "PBEsol": 0.53}], "agreement": {"margin": 0.1, "all methods": {"on_each_member's_sign": {"agree": 4, "disagree": 0}, "on_each_pair's_order": {"agree": 0, "disagree": 0, "too_close_to_tell": 6}}, "HSE06 against r²SCAN": {"on_each_member's_sign": {"agree": 4, "disagree": 0}, "on_each_pair's_order": {"agree": 0, "disagree": 0, "too_close_to_tell": 6}, "mean_difference": 0.0525, "mean_absolute_difference_as_percent_of_the_mean_size": 9.3, "mean_absolute_difference_in_changes_between_members_as_percent_of_their_mean_size": null}, "PBEsol against r²SCAN": {"on_each_member's_sign": {"agree": 4, "disagree": 0}, "on_each_pair's_order": {"agree": 0, "disagree": 0, "too_close_to_tell": 6}, "mean_difference": -0.005, "mean_absolute_difference_as_percent_of_the_mean_size": 0.9, "mean_absolute_difference_in_changes_between_members_as_percent_of_their_mean_size": null}}}, {"quantity": "C 1s binding energy from the clean face's vacuum level, in eV", "methods_and_checks": ["Plane-wave PAW DFT in VASP 6.6.1, as the difference of total energies with and without a core hole, corrected on a surface for the hole's periodic images. Each functional takes the same structure, which r²SCAN+rVV10 in our DFT code relaxed, mostly from a learned potential's proposal. Each element's binding energies are tied to one measured line, so the functionals' agreement on their size shows little, and it's their changes between members that test them. The runs have a frozen core, and on our test molecules r²SCAN's 2p shifts of Al, Si, P and S were on average 6 to 7% larger than all-electron PySCF's, by up to 0.6 eV, and some metals' were off by as large a share or more. A small shift whose initial- and final-state parts nearly cancel can be off by a larger one. A member with unlike atoms of an element gives the sort that its note names. Unless the quantity names an element, that atom can be of another element from one member to the next, as the one that binds comes first. Outside metals each face has its own zero, its vacuum level, so a change of binding energy between faces includes that of their potentials, and spectra wouldn't show it as it stands. Members can differ in their site and coverage, and their own records have the known errors."], "members": [{"member": "MeOH", "note": "1s of C in MeOH, bonded to 3 H and O", "r²SCAN": 291.37, "HSE06": 291.41, "PBEsol": 291.29}, {"member": "EtOH", "note": "1s of C in EtOH, bonded to 2 H, O and C", "r²SCAN": 291.34, "HSE06": 291.39, "PBEsol": 291.29}, {"member": "iPrOH", "note": "1s of C in iPrOH, bonded to H, O and 2 C", "r²SCAN": 291.3, "HSE06": 291.36, "PBEsol": 291.29}], "agreement": {"margin": 0.1, "all methods": {"on_each_member's_sign": {"agree": 3, "disagree": 0}, "on_each_pair's_order": {"agree": 0, "disagree": 0, "too_close_to_tell": 3}}, "HSE06 against r²SCAN": {"on_each_member's_sign": {"agree": 3, "disagree": 0}, "on_each_pair's_order": {"agree": 0, "disagree": 0, "too_close_to_tell": 3}, "mean_difference": 0.05, "mean_absolute_difference_as_percent_of_the_mean_size": 0.0, "mean_absolute_difference_in_changes_between_members_as_percent_of_their_mean_size": null}, "PBEsol against r²SCAN": {"on_each_member's_sign": {"agree": 3, "disagree": 0}, "on_each_pair's_order": {"agree": 0, "disagree": 0, "too_close_to_tell": 3}, "mean_difference": -0.0467, "mean_absolute_difference_as_percent_of_the_mean_size": 0.0, "mean_absolute_difference_in_changes_between_members_as_percent_of_their_mean_size": null}}}]}